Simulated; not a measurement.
{"formula": "NiTa2O6", "space_group": "P4_2/mnm", "property": "electronic permittivity and Born charges", "method": {"name": "HSE06 perturbation theory, with the ions held, on the structure from r²SCAN+U (U = 2.4 eV on Ni), in its magnetic order and averaged over that order's domains", "program": "dft", "known_error": "In our tests of HSE06 on 15 magnetic insulators, beside four in which it gave no value or didn't finish, the electronic permittivity was typically 6% from the measured one, and no crystal's mean error was much over 10%, except in two compounds of Eu, whose values were 20 and 51% too high."}, "notes": ["The indices and the reflectance, at normal incidence, hold well below the gap and above the vibrations, and the polarisability is by Clausius and Mossotti's relation. A single permittivity is a mean over directions, and the single index and the reflectance follow from the mean electronic permittivity. The principal indices are listed lowest first, and the birefringence is their spread.", "Tensors have x along a and y in the plane of a and b, and a Born tensor is that of the atom at its site's listed position, with a row for each direction of the field. An element's sites are numbered in the structure's order.", "The structure's stability wasn't tested in HSE06.", "The values leave out spin–orbit coupling.", "The remaining notes are on the crystal's structure and ground state.", "In our tests on oxides of divalent Mn or Ni, the gap in r²SCAN with a U was mostly too narrow, by up to 1.8 eV.", "r²SCAN+U can choose the wrong magnetic order, or give one to a crystal that really has none."], "values": {"electronic_permittivity": 4.81, "refractive_index": 2.19, "principal_refractive_indices": [2.158, 2.158, 2.259], "birefringence": 0.101, "reflectance_below_the_gap": 0.139, "electronic_polarisability_Å3_per_formula_unit": 13.6, "electronic_permittivity_tensor": [[4.66, 0, 0], [0, 4.66, 0], [0, 0, 5.1]], "born_charges_e": [{"site": "Ni", "mean": 2.28, "tensor": [[2.21, 0.34, 0], [0.34, 2.21, 0], [0, 0, 2.44]]}, {"site": "Ta", "mean": 7.21, "tensor": [[6.89, 0.82, 0], [0.82, 6.89, 0], [0, 0, 7.84]]}, {"site": "O1", "mean": -2.64, "tensor": [[-2.0, -0.8, 0], [-0.8, -2.0, 0], [0, 0, -3.91]]}, {"site": "O2", "mean": -2.85, "tensor": [[-3.0, -1.73, 0.76], [-1.73, -3.0, 0.76], [0.65, 0.65, -2.57]]}]}, "structure": {"cell": {"a": 4.73, "c": 9.114}, "sites": [["Ni", "2a", 0, 0, 0], ["Ta", "4e", 0, 0, 0.3314], ["O", "4f", 0.31, 0.31, 0], ["O", "8j", 0.2971, 0.2971, 0.3255]], "relaxed_in": "r²SCAN+U (U = 2.4 eV on Ni)", "starting_structure": "a measured one from the Crystallography Open Database"}, "ground_state": {"method": "r²SCAN+U", "program": "dft", "energy_above_hull_meV_per_atom": 0, "magnetic_order": "antiferromagnetic"}, "run_times": {"this_property": ["HSE06 single point (36 atoms, 12 k-points, spin-polarised): 5.2 min on 16 vCPUs (Intel Xeon).", "HSE06 DFPT permittivity and Born charges with their ground state (36 atoms, 12 k-points, spin-polarised): 71 min on 16 vCPUs (Intel Xeon).", "HSE06 DFPT permittivity and Born charges with their ground state (36 atoms, 45 k-points, spin-polarised): 7.0 h on 32 vCPUs (AMD EPYC).", "Together these used 245 vCPU-hours."]}}